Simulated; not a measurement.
{"formula": "H2TeO4", "space_group": "Pc", "property": "Bader charges", "method": {"name": "r²SCAN+rVV10, with Bader's analysis of the density", "program": "our DFT code", "known_error": "In our tests on over 100 crystals, our DFT code's and VASP's mean charges of an element differed by 0.01 e in the median, and by about 0.3 e at most, in perchlorates, where our DFT code's match a calculation with all the electrons."}, "notes": ["A Bader charge is not an oxidation state: in a salt it's usually smaller, and in an alloy it also counts how the atoms share the space.", "Our own script averages the atoms' charges, and gives any maximum of the density on a bond between two like atoms of a non-metal or metalloid to those atoms.", "The values leave out spin–orbit coupling.", "The remaining notes are on the crystal's structure and ground state.", "The gap in r²SCAN+rVV10 is typically 20 to 30% too narrow, by our tests."], "caution": "The crystal's structure or ground state is in some doubt; see the notes after the results.", "structure": {"cell": {"a": 5.722, "b": 4.855, "c": 5.223, "beta": 113.4}, "sites": [["H", "2a", 0, 0.0132, 0], ["H", "2a", 0.2137, 0.449, 0.7239], ["Te", "2a", 0.6054, 0.2494, 0.7185], ["O", "2a", 0.2646, 0.3891, 0.5739], ["O", "2a", 0.4922, 0.0645, 0.365], ["O", "2a", 0.7199, 0.4402, 0.0679], ["O", "2a", 0.9429, 0.1101, 0.8208]], "relaxed_in": "r²SCAN+rVV10", "starting_structure": "a calculated one from the Materials Project"}, "values": {"mean_charges_e": {"H": 0.65, "Te": 3.52, "O": -1.21}, "mean_basin_volumes_Å3": {"H": 1.7, "Te": 8.3, "O": 13.7}}, "ground_state": {"method": "r²SCAN+rVV10", "program": "our DFT code", "energy_above_hull_meV_per_atom": 7, "magnetic_order": "none"}, "notes_on_the_results": {"notes": ["The remaining notes are on the crystal's structure and ground state.", "The crystal lies 7 meV per atom above another structure of this formula, one from the Materials Project in space group P2_1/c."]}, "run_times": {"this_property": ["Our DFT code, r²SCAN+rVV10 single point with Bader charges (14 atoms, 294 k-points): 14 s on 16 vCPUs (Intel Xeon)."]}}